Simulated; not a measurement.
{"film": "Ni", "face": "Ni(111)", "precursor": "Ni(dmap)2", "co_reactants": ["O2", "NH3"], "abbreviations": {"Hdmap": "1-dimethylamino-2-propanol, C5H13NO", "dmap": "1-dimethylamino-2-propoxide, C5H12NO"}, "about": "A calculated cycle of thermal atomic layer deposition (ALD), in growth on one face of the film itself, so it says nothing of nucleation on another material. Its values are calculated, and use a measurement only where they say so. The precursor and the process may never have been tried, and volatility wasn't calculated. * marks an adsorbed species, (g) a gas and (s) a solid. Formulas show which atoms are joined, and no multiple bonds.", "caveat": "In rev-vdW-DF2's tests of this slab with Cl, CO and an adatom, a finer k-mesh than the energies' moved an energy of adsorption by up to 0.01 eV (0.8%), a wider cell (where the site was the same) by 0.007 eV (0.4%), and more held layers by 0.01 eV (0.6%), where the percentages are of those energies' mean size. r²SCAN+rVV10 makes the clean slab a stronger magnet than rev-vdW-DF2 does (0.81 μB an atom against 0.65), and can stand apart on it: counted from CH₄ and H₂, it puts a C atom 0.48 eV higher, against at most 0.13 on the pure metals without spin.", "series": ["Thermal ALD on Ni(111) with O2 and then NH3, in which the metal's precursor changes", "Thermal ALD on Ni(111) from Ni(dmap)2, in which the co-reactant changes", "Thermal ALD from Ni(dmap)2 and O2 and then NH3, in which the film or its face changes"], "conditions": "Ni(dmap)2 at 10 Pa for 2 s, then O2 at 100 Pa for 10 s, then NH3 at 100 Pa for 10 s, each followed by 5 s in vacuum.", "method": {"slab": "The slab was cut from the crystal at rev-vdW-DF2's lattice (a = 3.497 Å), and is 6.1 Å thick, with its lowest 50% of atoms held. It's a magnet in rev-vdW-DF2, with up to 0.7 μB on an atom, and the learned potentials that proposed its structures take no spin.", "dft": "Plane-wave PAW DFT in our DFT code. Each adsorbed fragment and each step was calculated alone on a slab about 11 to 14 Å wide. Learned potentials proposed poses and paths, and rev-vdW-DF2 gave the structures and the adsorbates' harmonic vibrations. r²SCAN+rVV10, optB88-vdW and RPBE are single points on those. optB88-vdW is close kin to rev-vdW-DF2, so their agreement shows little. RPBE has no dispersion, and can leave a molecule unbound on those structures, which acts as a false barrier to its landing, so its kinetics means little for bulky precursors.", "network": "The steps were listed by rule: the loss of each ligand, the scissions of small fragments, chosen transfers of H and of ligands, and the ways to volatile products. A step outside that list may be faster. A metal complex or silane that any of our cycles doses is taken only in the pose in which it lands, even where a step makes it on the face. Some have a form that is lower by 0.2 to about 2 eV, so such a step can be far too slow. A larger ligand breaks down only by the one or two routes that a rough search with the learned potential PET-MAD found easiest, and takes H in one order. That choice matters: for one Ru precursor, adding other cycles' carbon fragments cut the growth 7 to 600 times, and the precursor's own deposition thousands of times.", "rates": "Harmonic transition-state theory, on the adsorbates' own modes less a saddle's lowest, with those under 50 cm⁻¹ raised to that, and ideal gases with their full entropy. There's no tunnelling, and equivalent paths count once. Diffusion and a molecule's landing in its adsorbed state are assumed to have no barrier. An atom joins or leaves a solid, with no barrier, as a bare adatom. On a flat face a lone one usually lies well above the solid, so the last ligand may leave more easily at a real step or island. A metal atom can also do so with one of the face's O, as at a kink, and in a further run with one halogen. Either can give etching, which may or may not be real. Where DFT's layers of a compound film's own elements, or of Al or Zn, gather into islands, atoms also pass straight between those and the solids, which can speed etching as well as growth, though a step's values are a lone adatom's. Other atoms first have to leave theirs.", "simulation": "Our own mean-field rate equations, with 15 sites a nm² and nothing fitted to measurements, ran from the clean face for up to 100 cycles. Residues can go on building up for thousands, so even a growth that isn't marked as still changing may later fall, or stop. By-products never return, one with a metal, Si or B but no C or H leaves no faster than its vapour pressure in that functional allows (where it isn't also a reactant, and the calculated solids and 100 Pa of O2 can make it up; RPBE's is often many powers of ten above the others', and can give false etching), and the face keeps its structure. In a cycle, residues stay on top and block the face, and a solid that their chemical potentials favour is only noted. The precursor was also run by itself, on the steps that all its cycles on this face share, and once more with its metal's carbides, nitrides, oxides and phosphides free to grow and one atomic layer of the film within reach. Any carbon of its own can also become graphite, with no barrier, in a third such run, and in no other. In those three its own O, and its N except on a nitride, are crowded as its other fragments are. No other solid has a surface of its own, so the model can miss the growth of an oxide that ends a real window. The cycles ended sooner only where they repeated exactly, or were very slow to integrate. Any others are marked as still changing if their deposit varied by over 5% plus 0.005 atoms a nm² in the last 30, unless they swing. A swing's mean can depend on the time steps. Bare foreign adatoms that are under 1e-20 a site name no solid, unless the face also holds islands of them, or bare carbon chains.", "crowding": "A fragment's binding weakens as in DFT's layers of it, or of one with the same two or more atoms other than H, and steeply beyond the densest, which a small cell can make too sharp for a large ligand. Any other, and NH3, is raised by the layer's spreading pressure times its van der Waals footprint, and if it's volatile by at most its binding. Any attraction in DFT's layers is left out, unless single atoms gather into islands. A gas with a calculated vapour pressure counts as volatile above 1e-4 Pa, a sharp switch that can itself start or stop the growth. Only this cycle's own layers lend their curves, so another cycle on this face may crowd the same fragment differently. A molecule that may lie on top of the layer takes almost no room, so one that evaporates slowly can pile up past a layer. A metal complex's saddle is raised as its reactants are, and any other by the mean of its two sides. There are no hydrogen bonds between unlike species, so NH3 and H2O are hindered too much. In 5678 of our rev-vdW-DF2 calculations of a fragment or a saddle in a layer of another, made after this rule was chosen, the mean rise was 0.52 eV, and 0.80 eV by this rule, whose mean error was 0.50 eV (77% of the rises' mean size). 40% of those layers were of O, CO, Cl or F, and 75% on pure metals. A full layer can jam, since a step's products need their whole size in it, which can give a false lack of growth. Growth can be very sensitive to those sizes: making one residue 7% smaller cut one cycle's a hundredfold, and giving fragments that differ only in H their own sizes, in place of one, moved some onsets by over 200 K, in several functionals alike. The model also assumes that H crowds only H, that bare metal atoms crowd only each other, that a co-reactant's own O, N, halogen, Si, B, Al or Zn species crowd only each other (but for O beside a halide or oxide precursor), and that all the rest crowd each other. In DFT's layers those groups do crowd each other. The assumption stands in for a real layer's defects and for reactions on top of it, so the groups' amounts can add up to more than a real face holds. One further run has a single group. Where a layer was calculated in two cells, and its lone fragment binds more strongly in the wider one than in the narrower, that gain is left out, as is any smaller repulsion."}, "checks_against_measurements": ["This model missed our pass mark against published processes (70% of each outcome right, and temperatures within 50 K, better than guessing their median and 75% in order). So did an earlier version, whose cases guided its changes. It ran at its own doses, on flat faces, and is fitted to no case, but wasn't built blind to any. Growth counted, self-limited or not, at any temperature that the paper tried, unless one foreign solid stayed favoured. The figures are rev-vdW-DF2's. Its new cases are too few for a pass. Of 6 processes that grew the metal, it grew it in 3, but all of those are just old cases with one more dose. In 6 that grew an oxide or a nitride, it grew no metal, but nothing else either. For 7 precursors, its temperatures of decomposition were a mean 219 K from the published ones (42% of the absolute temperature; +162 K with its sign), or 120 K (23%; +40 K) if their carbon can become graphite, against 85 K for guessing their median. Many of the published ones are only upper bounds, and one is disputed. On the old cases, which are no test of the changes, it grew the metal in 19 of the 24 that did (RPBE in 4, and rev-vdW-DF2 in 2 if every adsorbate crowds every other), and wrongly in 3 of the 11 that didn't. It was off by 78 K (16%; +58 K) in 18 lowest reported temperatures of growth, against 47 K for guessing, and by 267 K (50%; +255 K) in 8 of decomposition, or 126 K (24%; +37 K) with graphite, against 86 K. Temperatures outside 50 to 650 °C count as those ends, and without graphite 9 of the 15 precursors didn't decompose below 650 °C. Most of the processes that grew the metal burn the ligands of Ru, Rh or Ir, and none confirms the model's growth from a chloride, or of a silicide or an aluminide.", "The model also missed our pass mark on published processes for Co, Cu, Ni, Pt, W and four nitrides, with no silicide or aluminide among them. They were listed beforehand, but the model was then changed after runs on closely related cycles, and a few weren't calculated. In rev-vdW-DF2 it grew the metal in 13 of 15 that did (7 if every adsorbate crowds every other, and 4 in RPBE), though two of those were only a Cu precursor's own decomposition. The count stayed at 13 until more of nitrogen's steps were added, which made it 14, but that came after these results had been seen, so the gain is no test. It grew the metal in just 2 of 12 more that had been set aside as poorer tests. It grew a conducting nitride in 2 of 10 that did, and only from 450 °C. Of 28 that gave an oxide, another nitride or nothing, it wrongly grew the conductor in 11 (4 with that crowding), and nothing in 14. With O₂ or O₃ as the only co-reactant, all 12 processes of Co, Cu, Ni and W really gave oxides, but it gave the metal in 7. It was off by a mean 122 K (23% of the absolute temperature; +89 K with its sign) in 11 lowest reported temperatures of growth, most of all on the nitrides, against 79 K for guessing their median. In 11 temperatures of decomposition, many only bounds and none on Cu or Ni, it was off by 264 K (51%; +264 K), or 135 K (26%; +84 K) with graphite, against 66 K. Those figures count as 650 °C the 2 that didn't grow below that, and the 7 that didn't decompose (1 with graphite).", "Against the tabulated enthalpies of 26 whole reactions of 12 precursors (halides, carbonyls and RuO₄), for each molecule of precursor, the mean absolute error was 1.57 eV (47% of the mean size) in rev-vdW-DF2, 1.59 (47%) in r²SCAN+rVV10, 1.94 (57%) in optB88-vdW and 1.76 (52%) in RPBE. Every one was too far uphill in every method, so the methods' spread doesn't show this error. VASP repeated three of them in all but RPBE, and was a further 0.05 to 0.36 eV uphill (2% to 13% of the error). In rev-vdW-DF2, 93 differences between them of over 0.3 eV (5.1 on average) were 15% off, and 95% had the right sign. So rev-vdW-DF2 missed our pass mark (0.5 eV and 15%). For 3 that burn two precursors' ligands, the mean absolute error was 5.53 eV (8.9% of the mean size) in rev-vdW-DF2, 4.46 (7.1%) in r²SCAN+rVV10, 5.67 (9.1%) in optB88-vdW and 4.88 (7.8%) in RPBE. So rev-vdW-DF2 missed our pass mark (the same).", "Against 15 barriers of small molecules on Ru, Rh, Ir and NiAl, derived from measurements (three are those of functionals that match molecular beams, one of them RPBE), the mean absolute error was 0.41 eV (46% of the mean size) in rev-vdW-DF2, 0.50 (55%) in r²SCAN+rVV10, 0.35 (39%) in optB88-vdW and 0.16 (18%) in RPBE. On average rev-vdW-DF2 put the 7 from the gas 0.56 eV (77%) too low, the 5 splittings on the surface 0.29 eV (31%) too low and the 3 recombinations 0.28 eV (22%) too high. In rev-vdW-DF2, 29 differences between them of over 0.2 eV (0.87 on average) were 58% off, and 86% had the right sign. So rev-vdW-DF2 missed our pass mark (0.2 eV and 25%, with differences under 50% off and 85% right in sign). RPBE met it. Trends between faces are barely tested. No measured case had a halogen, a precursor or a large ligand, or was on Mo or a silicide.", "Against 9 binding energies of H, O and small molecules on Ru, Rh and Ir, derived from measurements, the mean absolute error was 0.33 eV (29% of the mean size) in rev-vdW-DF2, 0.49 (43%) in r²SCAN+rVV10, 0.33 (29%) in optB88-vdW and 0.29 (25%) in RPBE. In rev-vdW-DF2, all of them were too strong. RPBE's error is mostly that of NH₃ and two alkanes, which it binds too weakly or not at all. In rev-vdW-DF2, 7 differences between them of over 0.2 eV (0.61 on average) were 25% off, and 100% had the right sign. So rev-vdW-DF2 missed our pass mark (0.2 eV and 25%, with differences under 50% off and 85% right in sign). Trends between faces are barely tested. No measured case had a halogen, a precursor or a large ligand, or was on Mo or a compound."], "this_network": {"fragments": 93, "steps": {"with a saddle": 183, "with no saddle on their lowest proposed path": 2, "with an estimated top": 1}, "layers": 17}, "how_steps_are_given": "Each functional's list is the reaction energy and the barrier (electronic, in eV), and log10 of the rate constant per second at 200, 300 and 400 °C. All are for the bare face, and count from reactants that lie apart, so crowding changes them. A rate is the constant times each reactant's coverage, and a landing's is for one site at its dose's pressure. The bonds and the prefactor are rev-vdW-DF2's, and the prefactor goes with the electronic barrier at 300 °C. The lists of fastest steps rank only scissions, chosen transfers and desorption, and not additions or most other reverse steps, which may be faster.", "cycle": {"simulation": "rev-vdW-DF2's at 250 °C", "outcome": "growth; the deposit rises steeply with a longer dose of Ni(dmap)2, to several layers", "its last cycle's balance for each Ni atom, to two figures, without traces but with side reactions, which an endless supply of gas can make huge": "Ni(dmap)2(g) + 0.91 O2(g) → Ni(s) + 1.8 CH3N(CH3)CH2C(CH3)O(g) + 0.84 CO2(g) + 0.21 HCN(g) + 1.7 H2(g) + 0.34 H2O(g)", "route": "One closed route along that cycle's net flows, for one unit of Ni. Others run beside it, so its net reaction needn't be the balance. On balance this route takes up no O2 and NH3.", "net": {"reaction": "Ni(dmap)2(g) → Ni(s) + 2 CH3N(CH3)CH2C(CH3)O(g) + H2(g)", "electronic energy, and free energy at 200, 300 and 400 °C with each gas at 1 bar, in eV": {"rev-vdW-DF2": [1.03, -1.21, -1.61, -2.01], "r²SCAN+rVV10": [1.39, -0.84, -1.24, -1.64], "optB88-vdW": [1.13, -1.11, -1.51, -1.9], "RPBE": [0.17, -2.07, -2.47, -2.86]}, "agreement": "The functionals agree on the sign at 300 °C, where they differ by up to 1.23 eV, or 72% of its mean size.", "by_other_methods": {"about": "Enthalpy at 298 K, partly from measurement. The gases and the solid's free atoms are in each method, in Gaussians, with rev-vdW-DF2's vibrations. The atoms condense by their elements' measured enthalpies of sublimation (CRC Handbook, 2000), and a compound forms from its elements in rev-vdW-DF2. It has no spin–orbit coupling, whose lowering of a heavy atom would put deposition further downhill. No rate or simulation uses it. Against the tabulated enthalpies of 12 reductions of gaseous halides and oxides by H₂, the mean absolute error was 0.46 eV (20% of the mean size) in ωB97M-V, 0.55 (23%) in ωB97M(2) and 0.35 (15%) in CCSD(T). So ωB97M-V missed our pass mark (0.5 eV and 15%). On the 26 reactions by which the slabs' methods were checked, the mean absolute error was 0.72 eV (21% of the mean size) in ωB97M-V, 0.85 (25%) in ωB97M(2) and 0.32 (9.4%) in CCSD(T). On the 3 that burn ligands, the mean absolute error was 1.68 eV (2.7% of the mean size) in ωB97M-V, 1.68 (2.7%) in ωB97M(2) and 0.32 (2.1%) in CCSD(T) (on the 1 that gave a value). No scored case had Rh or Ir. The double hybrid ωB97M(2) can break down on Ni and Co complexes: it gives 4.0 eV for Ni(CO)4 → Ni + 4 CO, over twice CCSD(T)'s 1.9. No scored case had Co.", "enthalpy_at_25_°C_eV": {"CCSD(T)": 1.46, "ωB97M-V": 0.66, "ωB97M(2)": 1.64}}}, "doses": [{"dose": "Ni(dmap)2", "sum": "Ni(dmap)2(g) → Ni(s) + 2 CH3N(CH3)CH2C(CH3)O(g) + H2(g)", "steps": [{"step": "Ni(dmap)2(g) → Ni(dmap)2*", "rev-vdW-DF2": [-2.28, 0.0, 3.7, 3.7, 3.6], "r²SCAN+rVV10": [-2.98, 0.0, 3.7, 3.7, 3.6], "optB88-vdW": [-2.53, 0.0, 3.7, 3.7, 3.6], "RPBE": [0.22, 0.22, -3.9, -3.4, -3.0]}, {"step": "Ni(dmap)2* → Ni(CH3N(CH3)CH2C(CH3)O)(dmap)* + H*", "rev-vdW-DF2": [-0.42, 0.79, 7.4, 8.6, 9.5], "r²SCAN+rVV10": [-0.34, 1.04, 4.7, 6.4, 7.7], "optB88-vdW": [-0.31, 0.86, 6.6, 8.0, 9.0], "RPBE": [0.09, 0.63, 9.1, 10.0, 10.7], "bonds_at_the_saddle": "C–H 1.68 Å", "log10_prefactor": 15.6}, {"step": "Ni(CH3N(CH3)CH2C(CH3)O)(dmap)* → Ni(dmap)* + CH3N(CH3)CH2C(CH3)O*", "note": "Its lowest proposed path had no saddle. Any further barrier is the height of a pose on that path over the lowest one.", "rev-vdW-DF2": [0.13, 0.61, 7.5, 8.7, 9.6], "r²SCAN+rVV10": [0.05, 0.53, 8.3, 9.4, 10.2], "optB88-vdW": [0.16, 0.57, 7.9, 9.0, 9.9], "RPBE": [-0.26, 0.49, 8.8, 9.8, 10.5], "log10_prefactor": 14.1}, {"step": "CH3N(CH3)CH2C(CH3)O* → CH3N(CH3)CH2C(CH3)O(g)", "times": "2", "rev-vdW-DF2": [1.6, 1.6, 3.7, 6.5, 8.5], "r²SCAN+rVV10": [2.11, 2.11, -1.7, 2.1, 4.8], "optB88-vdW": [1.68, 1.68, 2.9, 5.9, 7.9], "RPBE": [-0.38, 0.0, 13.0, 13.1, 13.1], "log10_prefactor": 20.6}, {"step": "2 H* → H2*, with no saddle by assumption", "note": "Many starts of H2* fell apart as they relaxed on the learned potential PET-MAD, so the simulation lets it split and rejoin with no saddle, beside any path that has one. DFT didn't test that.", "reaction_energy_eV": {"rev-vdW-DF2": 0.82, "r²SCAN+rVV10": 0.85, "optB88-vdW": 0.79, "RPBE": 0.76}}, {"step": "H2* → H2(g)", "rev-vdW-DF2": [0.26, 0.26, 11.8, 12.2, 12.4], "r²SCAN+rVV10": [0.35, 0.35, 10.9, 11.4, 11.7], "optB88-vdW": [0.2, 0.2, 12.5, 12.7, 12.9], "RPBE": [0.0, 0.0, 13.0, 13.1, 13.1], "log10_prefactor": 14.4}, {"step": "NiO(dmap)* → NiO* + dmap*", "note": "Its top is the highest of several saddles.", "rev-vdW-DF2": [0.64, 1.17, 0.3, 2.4, 3.9], "r²SCAN+rVV10": [0.51, 1.17, 0.3, 2.4, 3.9], "optB88-vdW": [0.66, 1.17, 0.3, 2.4, 3.9], "RPBE": [1.03, 1.53, -3.6, -0.8, 1.2], "bonds_at_the_saddle": "Ni–O 3.01 Å", "log10_prefactor": 12.7}, {"step": "dmap* → CH3N(CH3)CH2C(CH3)O* + H*", "rev-vdW-DF2": [0.16, 0.87, 5.5, 6.9, 7.9], "r²SCAN+rVV10": [0.29, 1.0, 4.2, 5.8, 7.0], "optB88-vdW": [0.25, 0.97, 4.5, 6.1, 7.2], "RPBE": [0.39, 1.01, 4.1, 5.7, 6.8], "bonds_at_the_saddle": "C–H 1.50 Å", "log10_prefactor": 14.6}, {"step": "NiO* → Ni(s) + O*, as at a kink, with no saddle by assumption", "reaction_energy_eV": {"rev-vdW-DF2": -1.32, "r²SCAN+rVV10": -1.31, "optB88-vdW": -1.27, "RPBE": -1.27}}, {"step": "Ni(dmap)* + O* → NiO(dmap)*", "rev-vdW-DF2": [-0.18, 0.14, 11.2, 11.5, 11.7], "r²SCAN+rVV10": [-0.26, 0.11, 11.5, 11.7, 11.9], "optB88-vdW": [-0.18, 0.12, 11.4, 11.6, 11.8], "RPBE": [-0.03, 0.19, 10.7, 11.0, 11.3], "bonds_at_the_saddle": "Ni–O 2.39 Å", "log10_prefactor": 12.7}]}]}, "competing_reactions": {"fastest_steps_of_each_reactant_and_ligand": {"Ni(dmap)2*": [{"step": "Ni(dmap)2* → Ni(CH3N(CH3)CH2C(CH3)O)(dmap)* + H*", "values": "as above"}, {"step": "Ni(dmap)2* → Ni(CH3N(CH2)CH2CH(CH3)O)(dmap)* + H*", "rev-vdW-DF2": [-0.37, 0.81, 5.6, 6.8, 7.7], "r²SCAN+rVV10": [-0.42, 0.89, 4.8, 6.2, 7.2], "optB88-vdW": [-0.21, 0.92, 4.5, 5.9, 6.9], "RPBE": [0.2, 1.14, 2.1, 4.0, 5.3], "bonds_at_the_saddle": "C–H 1.53 Å", "log10_prefactor": 14.0}, {"step": "Ni(dmap)2* + H* → Ni(dmap)* + Hdmap*", "note": "Its top is the highest of several saddles.", "rev-vdW-DF2": [0.39, 0.95, 4.1, 5.8, 7.0], "r²SCAN+rVV10": [0.66, 1.14, 2.0, 4.1, 5.5], "optB88-vdW": [0.41, 0.99, 3.7, 5.4, 6.7], "RPBE": [-0.14, 1.03, 3.2, 5.0, 6.3], "bonds_at_the_saddle": "Ni–O 1.96 Å, O–H 1.44 Å", "log10_prefactor": 14.1}, {"step": "Ni(dmap)2* → Ni(dmap)2(g)", "rev-vdW-DF2": [2.28, 2.28, -6.0, -1.9, 1.1], "r²SCAN+rVV10": [2.98, 2.98, -13.4, -7.9, -4.1], "optB88-vdW": [2.53, 2.53, -8.7, -4.0, -0.8], "RPBE": [-0.22, 0.0, 13.0, 13.1, 13.1], "log10_prefactor": 18.2}], "O2*": [{"step": "O2* → 2 O*", "rev-vdW-DF2": [-3.28, 0.04, 12.4, 12.4, 12.5], "r²SCAN+rVV10": [-3.46, 0.01, 12.7, 12.7, 12.7], "optB88-vdW": [-3.27, 0.04, 12.3, 12.4, 12.4], "RPBE": [-3.09, 0.07, 12.0, 12.1, 12.2], "bonds_at_the_saddle": "O–O 1.51 Å", "log10_prefactor": 12.7}, {"step": "O2* → O2(g)", "rev-vdW-DF2": [1.67, 1.67, -0.8, 2.2, 4.2], "r²SCAN+rVV10": [1.82, 1.82, -2.5, 0.8, 3.1], "optB88-vdW": [1.73, 1.73, -1.4, 1.7, 3.8], "RPBE": [0.91, 0.91, 7.3, 8.9, 10.0], "log10_prefactor": 16.9}], "NH3*": [{"step": "NH3* → NH3(g)", "rev-vdW-DF2": [0.98, 0.98, 5.8, 7.3, 8.4], "r²SCAN+rVV10": [1.05, 1.05, 5.0, 6.7, 7.9], "optB88-vdW": [0.99, 0.99, 5.7, 7.3, 8.4], "RPBE": [0.47, 0.47, 11.1, 11.8, 12.2], "log10_prefactor": 15.9}, {"step": "NH3* + N* → NH2* + NH*", "rev-vdW-DF2": [-0.27, 0.93, 3.7, 5.1, 6.2], "r²SCAN+rVV10": [-0.42, 0.9, 4.0, 5.3, 6.3], "optB88-vdW": [-0.25, 0.94, 3.6, 5.1, 6.1], "RPBE": [-0.13, 0.98, 3.1, 4.7, 5.7], "bonds_at_the_saddle": "N–H 1.16 Å, N–H 1.55 Å", "log10_prefactor": 13.3}, {"step": "NH3* + O* → NH2* + OH*", "rev-vdW-DF2": [0.24, 1.02, 3.0, 4.7, 5.9], "r²SCAN+rVV10": [-0.02, 0.79, 5.3, 6.7, 7.6], "optB88-vdW": [0.25, 1.0, 3.1, 4.8, 6.1], "RPBE": [0.4, 1.07, 2.4, 4.3, 5.6], "bonds_at_the_saddle": "N–H 2.39 Å, H–O 0.98 Å", "log10_prefactor": 13.6}, {"step": "NH3* → NH2* + H*", "rev-vdW-DF2": [0.02, 1.26, 0.5, 2.5, 4.0], "r²SCAN+rVV10": [-0.06, 1.28, 0.3, 2.4, 3.9], "optB88-vdW": [0.07, 1.32, -0.2, 2.0, 3.5], "RPBE": [0.22, 1.45, -1.5, 0.9, 2.6], "bonds_at_the_saddle": "N–H 1.50 Å", "log10_prefactor": 13.6}], "dmap*": [{"step": "dmap* → CH3N(CH3)CH2C(CH3)O* + H*", "values": "as above"}, {"step": "dmap* → CH3N(CH2)CH2CH(CH3)O* + H*", "rev-vdW-DF2": [0.04, 0.88, 5.1, 6.4, 7.4], "r²SCAN+rVV10": [0.11, 0.9, 4.9, 6.3, 7.3], "optB88-vdW": [0.13, 0.99, 3.9, 5.5, 6.6], "RPBE": [0.28, 1.08, 2.9, 4.6, 5.9], "bonds_at_the_saddle": "C–H 1.53 Å", "log10_prefactor": 14.2}, {"step": "dmap* + NH3* → Hdmap* + NH2*", "rev-vdW-DF2": [0.86, 1.2, 0.3, 2.3, 3.7], "r²SCAN+rVV10": [1.18, 1.34, -1.1, 1.1, 2.7], "optB88-vdW": [0.88, 1.2, 0.3, 2.3, 3.7], "RPBE": [0.65, 1.18, 0.5, 2.5, 3.9], "bonds_at_the_saddle": "N–H 1.57 Å, O–H 1.06 Å", "log10_prefactor": 12.9}]}, "the_precursor_alone": {"about": "One dose and purge of the precursor on the clean face at 400 °C, in rev-vdW-DF2's simulation.", "gases_given_off_less_taken_up_per_nm2": {"CH3N(CH3)CH2C(CH3)O(g)": 92, "H2(g)": 63, "Ni(dmap)2(g)": -48, "HCN(g)": 3.1, "CO(g)": 2.8, "CO2(g)": 0.14, "C2H2(g)": 0.03}, "left_on_each_nm2": {"C2*": 4.7, "C*": 0.093}, "one_of_its_routes": "Ni(dmap)2(g) → Ni(s) + 2 CH3N(CH3)CH2C(CH3)O(g) + H2(g)", "steps": [{"step": "Ni(dmap)2(g) → Ni(dmap)2*", "values": "as above"}, {"step": "Ni(dmap)2* → Ni(CH3N(CH3)CH2C(CH3)O)(dmap)* + H*", "values": "as above"}, {"step": "Ni(CH3N(CH3)CH2C(CH3)O)(dmap)* → Ni(dmap)* + CH3N(CH3)CH2C(CH3)O*", "values": "as above"}, {"step": "Ni(dmap)* → Ni(CH3N(CH3)CH2C(CH3)O)* + H*", "rev-vdW-DF2": [0.11, 0.9, 5.8, 7.2, 8.2], "r²SCAN+rVV10": [0.34, 1.04, 4.4, 6.0, 7.2], "optB88-vdW": [0.17, 0.95, 5.3, 6.8, 7.8], "RPBE": [0.05, 0.99, 4.9, 6.4, 7.5], "bonds_at_the_saddle": "C–H 1.62 Å", "log10_prefactor": 15.1}, {"step": "Ni(CH3N(CH3)CH2C(CH3)O)* → Ni* + CH3N(CH3)CH2C(CH3)O*", "rev-vdW-DF2": [0.37, 0.68, 3.7, 4.9, 5.8], "r²SCAN+rVV10": [0.16, 0.35, 7.2, 7.8, 8.2], "optB88-vdW": [0.4, 0.71, 3.4, 4.7, 5.6], "RPBE": [1.12, 1.53, -5.4, -2.6, -0.6], "bonds_at_the_saddle": "Ni–O 2.56 Å", "log10_prefactor": 10.9}, {"step": "CH3N(CH3)CH2C(CH3)O* → CH3N(CH3)CH2C(CH3)O(g)", "times": "2", "values": "as above"}, {"step": "2 H* → H2*, with no saddle by assumption", "values": "as above"}, {"step": "H2* → H2(g)", "values": "as above"}, {"step": "Ni* → Ni(s)", "reaction_energy_eV": {"rev-vdW-DF2": -1.17, "r²SCAN+rVV10": -1.26, "optB88-vdW": -1.11, "RPBE": -1.05}}]}, "by_thermodynamics": {"about": "Each reactant's most favourable overall reaction by itself or with the film, whatever its rate, among the calculated solids and this network's gases, by rev-vdW-DF2's free energy at 300 °C.", "Ni(dmap)2": {"reaction": "Ni(dmap)2(g) → Ni(s) + 3 C(s) + CO2(g) + N2(g) + 6 CH4(g)", "electronic energy, and free energy at 200, 300 and 400 °C with each gas at 1 bar, in eV": {"rev-vdW-DF2": [-3.19, -8.85, -9.89, -10.92], "r²SCAN+rVV10": [-3.03, -8.68, -9.73, -10.75], "optB88-vdW": [-3.25, -8.9, -9.94, -10.97], "RPBE": [-5.11, -10.76, -11.8, -12.83]}, "agreement": "The functionals agree on the sign at 300 °C, where they differ by up to 2.07 eV, or 20% of its mean size."}, "O2": {"reaction": "2 Ni(s) + O2(g) → 2 NiO(s)", "electronic energy, and free energy at 200, 300 and 400 °C with each gas at 1 bar, in eV": {"rev-vdW-DF2": [-2.99, -2.14, -1.96, -1.79], "r²SCAN+rVV10": [-5.02, -4.16, -3.99, -3.82], "optB88-vdW": [-3.4, -2.54, -2.37, -2.2], "RPBE": [-2.08, -1.22, -1.05, -0.88]}, "agreement": "The functionals agree on the sign at 300 °C, where they differ by up to 2.94 eV, or 126% of its mean size."}, "NH3": {"reaction": "NH3(g) → 3/2 H2(g) + 1/2 N2(g)", "electronic energy, and free energy at 200, 300 and 400 °C with each gas at 1 bar, in eV": {"rev-vdW-DF2": [0.84, -0.01, -0.12, -0.24], "r²SCAN+rVV10": [0.99, 0.14, 0.03, -0.09], "optB88-vdW": [0.77, -0.08, -0.19, -0.31], "RPBE": [0.8, -0.05, -0.16, -0.28]}, "agreement": "The functionals disagree on the sign at 300 °C, where they differ by up to 0.22 eV, or 176% of its mean size."}}, "decomposition_in_the_gas": {"method": "Single points in Gaussian bases in our DFT code, on PBE0-D3(BJ) structures, for the single steps that a search with the learned potential OrbMol-v2 found likeliest. Saddles have transition-state theory's rates, and bonds that break without one a ceiling, from rejoining at every collision. The rates are for 10 Pa of the vapour in 100 Pa of N2, and are forward ones alone, so less is lost where the products rejoin. Surfaces, chains and routes of several steps aren't counted, and can be far faster. Against 5 measured rates of silanes' and aluminium alkyls' eliminations at high pressure, the rates were off by a mean factor of 18.1 in ωB97M-V, 19.8 in PBE0-D3(BJ) and 86.0 in r²SCAN-D4. As free-energy barriers, in ωB97M-V, 8 differences between them of over 0.2 eV (0.68 on average) were 29% off, and 100% had the right sign. So ωB97M-V missed our pass mark (tenfold, with differences under 50% off and 85% right in sign). No transition metal's rate was checked, nor the slowing at low pressure. These rates aren't in the simulation.", "Ni(dmap)2": {"fastest_at_400_°C": "Ni(dmap)2 → NiH(dmap) + CH3N(CH3)CH2C(CH3)O", "doubts": ["Some of these results are doubtful; see the notes after them."], "log10 of the calculated channels' forward rate per second at 200, 300 and 400 °C": {"ωB97M-V": [-4.7, -1.4, 0.9], "PBE0-D3(BJ)": [-3.3, -0.3, 1.9], "r²SCAN-D4": [-3.3, 0.2, 2.5], "ωB97M(2)": [-8.7, -3.2, 0.1], "CCSD(T)": [-6.8, -1.6, 0.8]}, "notes_on_the_results": {"doubts": ["The total lacks Ni(dmap)2 → Ni(dmap)(CH3) + CH3N(CH3)CH2CHO, which has no rate but may be faster.", "The fastest channel, Ni(dmap)2 → NiH(dmap) + CH3N(CH3)CH2C(CH3)O, needs a change of spin, so its real rate may be lower by many powers of ten.", "ωB97M-V's energy of Ni(dmap)2 → NiH(dmap) + CH3N(CH3)CH2C(CH3)O is 44 kJ/mol below CCSD(T)'s 293 (both electronic), so the main value is unsure.", "The energy of Ni(dmap)2 → NiH(dmap) + CH3N(CH3)CH2C(CH3)O by ωB97M(2) lies 49 kJ/mol outside the other functionals' 243 to 262 (all electronic). Either side may be wrong."]}}, "O2": {"fastest_at_400_°C": "O2 → 2 O", "log10 of a ceiling on the calculated channels' forward rate per second at 200, 300 and 400 °C": {"ωB97M-V": [-48.3, -38.7, -32.0], "PBE0-D3(BJ)": [-49.1, -39.4, -32.5], "r²SCAN-D4": [-51.4, -41.2, -34.1], "ωB97M(2)": [-47.9, -38.4, -31.7], "CCSD(T)": [-45.8, -36.6, -30.2]}}, "NH3": {"fastest_at_400_°C": "NH3 → NH2 + H", "log10 of a ceiling on the calculated channels' forward rate per second at 200, 300 and 400 °C": {"ωB97M-V": [-38.2, -29.6, -23.6], "PBE0-D3(BJ)": [-36.8, -28.6, -22.7], "r²SCAN-D4": [-36.3, -28.1, -22.3], "ωB97M(2)": [-38.4, -29.8, -23.8], "CCSD(T)": [-37.9, -29.4, -23.5]}}}}, "simulated_growth": {"about": "Simulated every 25 °C. Growth is the metal's atoms a nm² in the last cycle, and counts from 0.15. It's unlimited, as in chemical vapour deposition, if it's over 30 or if a dose of the precursor by itself still deposits over a quarter as much after 200 to 1,900 s of it, on the shared steps, which lack any traps or routes that this cycle's add. That deposit may then still be changing, by tenfold or more. What one reactant deposits otherwise is named at about that share, and etching is a net loss of the metal. Such rates assume an endless supply of gas. Self-limited growth needn't be saturated, since the cycle may clear the residues that stop a reactant by itself. A window is where growth is self-limited, the metal's share of the deposit is within 9 at.% of the film's, the precursor doesn't go on depositing with its residues, and no foreign solid is named. One is named only if it's favoured at the end of every dose (in unlimited growth, of the precursor's), among the elements and the incomplete set of compounds, nearly all binary, that were calculated. The face also has to hold over one atom a nm² of each of its foreign elements, even if only in whole ligands, so a solid may be favoured within a window too. Of several, the one that gains most for each of its atoms is named, though another may be more stable. Wherever growth passed those tests as self-limited, up to five cycles were also run with the precursor's dose 100 times as long, and likewise with that of any co-reactant with Al or Zn. The precursor's part of a deposit is its metal, and that co-reactant's is all the rest. Unless that part was then under 4.5 atoms a nm², or under 7.5 times the usual growth, whole runs followed with the dose 10 and 100 times as long, and one that swings gives its mean. A rise from one length to the next is steep if each usual dose's length adds over 0.15 atoms a nm², and over a quarter of the usual growth. Growth doesn't count as self-limited where that part passes 45 atoms a nm² (80 for the precursor on a metal, with a co-reactant of Si or B, or with one of Al or Zn where the precursor alone deposits under 0.15) with or after a steep rise, even if it then levels off. Where the hundredfold dose gave under 45, but over 13.5 and over 22.5 times the usual growth, a dose 1,000 times as long was run too, which counts only if its own rise is steep. All those runs start from the clean face, which a longer dose can poison sooner, so a rise can be missed. The amounts are given up to 400 °C, and not for the further runs. All four functionals put every checked deposition from a halide, a carbonyl or RuO4 too far uphill, by about half of its enthalpy's mean size, so a lack of growth, or etching, may be false even where they agree.", "doubt": "With no Hubbard U, rev-vdW-DF2 forms NiO from its elements with a static energy of -1.50 eV, 40% less in size than r²SCAN+rVV10's -2.51, so it may miss an oxide. The precursor's carbon has no sink in the model's main runs, so any that stays shuts the face, and limits the growth by assumption. A lack of deposition by the precursor alone, or a window's upper end, is therefore no sign that it's stable. In the other limit, if its carbon can also become graphite with no barrier, which may be too easy, the precursor alone first goes on depositing at 150 °C in rev-vdW-DF2. Only bare C atoms and chains become graphite, so any other fragments can jam the face, and delay that by over 100 K. NiO leaves as fast as its vapour pressure in the model allows at 550 to 650 °C in RPBE. That rate is an upper bound, and the pressure can be several powers of ten off, so any etching, onset or end of growth there is unsure. Near or below the simulated amounts of O*, DFT's layers rebuild the face or react, so their saturation is unsure, and a real face may go on reacting.", "rev-vdW-DF2": {"outcomes": {"50 to 150 °C": "no growth of Ni, with solid NiO favoured", "175 to 225 °C": "no growth of Ni, with solid NiO favoured; the precursor by itself deposits more if its residues can form Ni3C (which is unstable to its elements at 300 °C, and so stands for an impure film)", "250 °C": "growth; the deposit rises steeply with a longer dose of Ni(dmap)2, to several layers", "275 to 575 °C": "unlimited growth, with solid C favoured", "600 to 650 °C": "unlimited growth, with solid C favoured; the precursor by itself deposits more if its residues can form Ni3C (which is unstable to its elements at 300 °C, and so stands for an impure film)"}, "°C": [100, 150, 200, 250, 300, 350, 400], "Ni in a cycle": [0, 0, 0, 3.1, 43, 57, 65], "Ni from the precursor alone, with no sink for its carbon": [0, 0, 0, 0.0098, 0.024, 0.048, 0.12], "the same if its residues can form solids": [0, 0, 0.37, 0.51, 0.67, 0.75, 0.88], "Ni from the precursor alone, if its residues can form solids, and its carbon graphite, with no barrier": [0, 0.19, 0.34, 0.46, 0.6, 0.7, 0.84], "atoms a nm² in a cycle with longer doses of Ni(dmap)2": {"250 °C": {"times as long": [1, 10, 100], "Ni": [3.1, 45, 59]}}, "C left in broken ligands by its first dose": [11, 11, 11, 9.6, 7.8, 8.6, 9.5], "at_225_°C_where_the_cycles_give_no_growth": {"left_on_each_nm2": {"O*": 9.5, "NiO(dmap)*": 2.4, "CN*": 0.078}, "most_limiting_step": "The face is still slowly filling with C and O, of which the doses remove less than they bring."}}, "r²SCAN+rVV10": {"outcomes": {"50 to 175 °C": "no growth of Ni, with solid NiO favoured", "200 °C": "self-limited growth, with solid NiO favoured", "225 to 650 °C": "self-limited growth"}, "°C": [100, 150, 200, 250, 300, 350, 400], "Ni in a cycle": [0, 0, 2.9, 2.9, 3.6, 3.0, 3.4], "Ni from the precursor alone, with no sink for its carbon": [0, 0, 0, 0, 0, 0, 0], "Ni from the precursor alone, if its residues can form solids, and its carbon graphite, with no barrier": [0.021, 0.028, 1.9, 11, 120, 1100, 7400], "C left in broken ligands by its first dose": [11, 12, 11, 9.3, 9.0, 9.1, 9.5], "at_175_°C_where_the_cycles_give_no_growth": {"left_on_each_nm2": {"O*": 12, "NiO(dmap)*": 2.1, "CN*": 0.82}}}, "optB88-vdW": {"outcomes": {"50 to 150 °C": "no growth of Ni, with solid NiO favoured", "175 to 250 °C": "no growth of Ni, with solid NiO favoured; the precursor by itself deposits more if its residues can form Ni3C (which is unstable to its elements at 300 °C, and so stands for an impure film)", "275 °C": "growth; the deposit rises steeply with a longer dose of Ni(dmap)2, to several layers; the precursor by itself deposits more if its residues can form Ni3C (which is unstable to its elements at 300 °C, and so stands for an impure film)", "300 to 650 °C": "unlimited growth, with solid C favoured"}, "°C": [100, 150, 200, 250, 300, 350, 400], "Ni in a cycle": [0, 0, 0, 0, 51, 68, 85], "Ni from the precursor alone, with no sink for its carbon": [0.024, 0, 0.021, 0.27, 0.66, 3.6, 12], "the same if its residues can form solids": [0.024, 0, 0.84, 2.0, 3.5, 4.1, 4.4], "Ni from the precursor alone, if its residues can form solids, and its carbon graphite, with no barrier": [0.024, 0.25, 0.8, 1.8, 2.9, 3.6, 4.0], "atoms a nm² in a cycle with longer doses of Ni(dmap)2": {"275 °C": {"times as long": [1, 10, 100], "Ni": [4.2, 65, 150]}}, "C left in broken ligands by its first dose": [11, 11, 11, 10, 7.4, 8.9, 9.4], "at_250_°C_where_the_cycles_give_no_growth": {"left_on_each_nm2": {"O*": 9.5, "NiO(dmap)*": 2.0, "CN*": 1.2}, "most_limiting_step": "The face is still slowly filling with C and O, of which the doses remove less than they bring."}}, "RPBE": {"outcomes": {"50 to 200 °C": "no growth of Ni, with solid NiO favoured", "225 to 575 °C": "no growth of Ni", "600 to 650 °C": "etching"}, "°C": [100, 150, 200, 250, 300, 350, 400], "Ni in a cycle": [0, 0, 0, 0, 0, 0, 0], "Ni from the precursor alone, with no sink for its carbon": [0, 0, 0, 0, 0, 0, 0], "Ni from the precursor alone, if its residues can form solids, and its carbon graphite, with no barrier": [0, 0, 0, 0, 0, 0, 0], "C left in broken ligands by its first dose": [0, 0, 0, 0, 0, 0, 0], "at_400_°C_where_the_cycles_give_no_growth": {"left_on_each_nm2": {"O*": 5.2}, "most_limiting_step": "Ni(dmap)2* → Ni(CH3N(CH3)CH2C(CH3)O)(dmap)* + H*, in the dose and purge of Ni(dmap)2. Its barrier on the bare face is 0.63 eV. Made ten times faster both ways, it raises the growth a few cycles later from 0.0001 to 0.00099, the most of 21 tried that pile up no residue. Over the last 20 of 200 more cycles the mean growth is 0.00099 with that haste, and 0.0001 without."}}, "rev-vdW-DF2, if every adsorbate crowds every other": {"50 to 100 °C": "no growth of Ni, with solid NiO favoured", "125 to 175 °C": "no growth of Ni, with solid C favoured", "200 °C": "no growth of Ni, with solid C favoured; the precursor by itself deposits more if its residues can form Ni3C (which is unstable to its elements at 300 °C, and so stands for an impure film)", "225 to 250 °C": "no growth of Ni, with solid NiO favoured; the precursor by itself deposits more if its residues can form Ni3C (which is unstable to its elements at 300 °C, and so stands for an impure film)", "275 to 300 °C": "unlimited growth, with solid C favoured", "325 to 375 °C": "no growth of Ni; the precursor by itself deposits more if its residues can form Ni3C (which is unstable to its elements at 300 °C, and so stands for an impure film)", "400 to 650 °C": "unlimited growth, with solid C favoured; the precursor by itself deposits more if its residues can form Ni3C (which is unstable to its elements at 300 °C, and so stands for an impure film)"}}, "one_simulated_cycle": {"about": "Cycle 5 of rev-vdW-DF2's simulation at 250 °C, on each nm². Only the largest amounts are given.", "doses": [{"dose": "Ni(dmap)2", "gases_given_off_less_taken_up": {"CH3N(CH3)CH2C(CH3)O(g)": 5.5, "H2(g)": 5.3, "Ni(dmap)2(g)": -3.1, "CO2(g)": 1.9, "H2O(g)": 1.0, "HCN(g)": 0.65, "CO(g)": 0.015}, "left_after_its_purge": {"O*": 4.8, "CN*": 0.55, "CO*": 0.44, "C2*": 0.062}}, {"dose": "O2", "gases_given_off_less_taken_up": {"O2(g)": -2.8, "CO2(g)": 0.64, "H2O(g)": 0.017}, "left_after_its_purge": {"O*": 9.5, "CN*": 0.55}}, {"dose": "NH3", "gases_given_off_less_taken_up": {}, "left_after_its_purge": {"O*": 9.5, "CN*": 0.55}}]}, "simulated_window_up_to_400_°C": {"rev-vdW-DF2": "none", "r²SCAN+rVV10": "225 to 400 °C", "optB88-vdW": "none", "RPBE": "none", "agreement": "The functionals disagree on whether there is one.", "rev-vdW-DF2, if every adsorbate crowds every other": "none", "what the precursor's own deposition leaves of each window if its carbon can also become graphite with no barrier": {"r²SCAN+rVV10": "none"}, "solids_within_a_cycle": "At 250 °C rev-vdW-DF2 favours solid C after Ni(dmap)2, by 0.86 eV an atom; and NiO after O2, by 0.43 eV an atom; and NiO after NH3, by 0.16 eV an atom. The model keeps such atoms on top, for another dose to remove, so a real film may be less pure, or that solid.", "self-limited growth, without the window's other conditions": {"rev-vdW-DF2": "none", "r²SCAN+rVV10": "200 to 400 °C", "optB88-vdW": "none", "RPBE": "none"}}}